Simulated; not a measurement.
{"formula": "Co5Ni5Pt2", "space_group": "C2/m", "property": "magnetic ground state among collinear orders", "method": {"name": "r²SCAN", "program": "dft", "known_error": "On metals of V to Ni other than oxides and halides in our tests, it told rightly whether a magnet has a net moment or is an antiferromagnet in 82 of 96, made strong magnets' net moments 14% too large on average, and gave moments to 13 of 22 that have no magnetic order. Its competing phases and elements may have used any of our builds. Put on one zero, their energies agreed within 0.13 meV per atom in nine of ten, but about one magnetic run in fifty ended in another state."}, "notes": ["The moments are spins alone, and a site's is that within a sphere whose radius is about 0.4 of its atom's shortest bond.", "A label such as Co1 counts that element's sites, in the structure's order.", "The values with spin–orbit coupling rest on a further run, with no atom moved and the spins started along c. All the others leave it out.", "Moments that are too large can reverse the polarisation's sign, as they do in iron.", "r²SCAN puts the magnetic metals Cr, Fe and Co too low in energy beside many of their compounds, so one that has been made can seem unstable, most of all where that element is among its competing phases.", "In our tests r²SCAN made most magnetic metals' net moments too large, a few by over half. A weak moment can be several times too large, and even a large one may not be real."], "caution": "Some of these results are doubtful; see the notes after them.", "values": {"magnetic_order": "ferromagnetic", "kind_of_order_is_decided_in_this_method": true, "net_moment_μB_per_formula_unit": 13.98, "magnetisation_T": 1.18, "site_moments_μB": {"Co1": 2.03, "Co2": 2.08, "Co3": 2.08, "Ni1": 0.79, "Ni2": 0.79, "Ni3": 0.78, "Pt": 0.36}, "spin_polarisation_at_fermi_level_percent": -51, "with_spin_orbit": {"sizes_of_spin_moments_μB": {"Co": 2.06, "Ni": 0.78, "Pt": 0.36}, "net_spin_moment_μB_per_formula_unit": 13.89}, "without_it_on_the_same_k_points": {"sizes_of_spin_moments_μB": {"Co": 2.06, "Ni": 0.78, "Pt": 0.37}, "net_spin_moment_μB_per_formula_unit": 13.94}, "list_of_orders": [{"order": "parallel spins", "energy_meV_per_magnetic_atom": 0}, {"order": "spins opposed in none of the Co2–Ni2 pairs at 2.42 Å, none of the Co3–Ni2 pairs at 2.43 Å, none of the Co1–Co2 pairs at 2.46 Å and all of the Co3–Ni3 pairs at 3.74 Å (0.8 μB on only 4/5 of the Ni)", "energy_meV_per_magnetic_atom": 43}, {"order": "spins opposed in all of the Co2–Ni2 pairs at 2.42 Å, none of the Co3–Ni2 pairs at 2.43 Å, none of the Co1–Co2 pairs at 2.46 Å and none of the Co3–Ni3 pairs at 3.74 Å (0.5 to 0.7 μB on Ni)", "energy_meV_per_magnetic_atom": 107}]}, "structure": {"cell": {"a": 10.664, "b": 3.651, "c": 7.974, "beta": 116.76}, "sites": [["Co", "2a", 0, 0, 0], ["Co", "4i", 0.0897, 0, 0.7642], ["Co", "4i", 0.2517, 0, 0.238], ["Ni", "2d", 0, 0.5, 0.5], ["Ni", "4i", 0.3329, 0, -0.0014], ["Ni", "4i", 0.4224, 0, 0.7633], ["Pt", "4i", 0.1601, 0, 0.5007]], "relaxed_in": "r²SCAN", "starting_structure": "a calculated one from the Alexandria database"}, "ground_state": {"method": "r²SCAN", "program": "dft", "energy_above_hull_meV_per_atom": 40}, "notes_on_the_results": {"notes": ["By their coarse meshes of k-points, the list's energies can be several meV off.", "The polarisation is averaged over about 0.1 eV, and is negative since it favours the minority spin.", "This is the lowest state found from 50 collinear starts. The list's distances and energies, per Co or Ni atom, are from rougher runs with fewer k-points, on the structure relaxed from parallel spins. With the two compared states relaxed and with the full k-points, the best other state lies 43 meV per Co or Ni atom higher. The list leaves out further states, from +109 up."]}}